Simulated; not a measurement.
{"material": "amorphous Sb₅₈Se₂₂Te₂₀", "family": "selector and phase-change alloys", "design": {"base": "Sb", "second": "Te", "second_percent": 20, "third": "Se", "third_percent": 22, "fourth": null, "fourth_percent": 0}, "nominal_atomic_percent": {"Sb": 58.0, "Se": 22.0, "Te": 20.0}, "method": "One cell of this glass, which learned potentials quenched from the melt and DFT then relaxed. One cell's values scatter about the glass's. The melts were cooled under a load, which was chosen to bring six trial glasses near their measured densities. So fast a quench leaves more disorder than a real glass has, and the composition may really crystallise or unmix. VASP then calculated the cells in r²SCAN+rVV10 at one k-point, without spin. A cell counts as relaxed if no force is over 0.15 eV/Å. A learned potential proposes how the ions follow a strain or a field, and directions in which it slides are pinned. That can leave one cell's modulus a fifth too high. The moduli are Voigt's averages, an upper bound. Neighbours are counted within 0.4 Å of the sum of their covalent radii but not across four-membered rings, and their means are over the atoms. The mean bond length averages each kind of bond's median. The formation energy is from the elements' crystals and molecules, whose runs had their own cutoff and k-meshes, with no correction. The electrons' responses are plain r²SCAN's. The spectrum is of independent electrons on a finer mesh, with the empty bands raised by HSE06's shift. Tauc's line is fitted where α is 100,000 to 400,000 per cm. The index is at 1550 nm, from that spectrum alone. The index leaves out the defects' absorption, below the Tauc gap or under 0.25 eV in r²SCAN. A nearly gapless cell's index can be a fifth from the others'.", "check_against_measurements": {"summary": "Against measurements on chalcogenide films and glasses, this method's mean error, and its root-mean-square error in a change, were: density 3% low and 4% (32 cases, and 1 with no value); Young's modulus 14% low and 20% (32 cases); index 7% high and 11% (18 cases); dielectric constant κ 4% high and 24% (8 cases, and 2 with no value); Tauc gap 22% low and 29% (27 cases). Over amorphous materials of all sorts, they were 1% high and 2% for 50 bond lengths, and 1% high and 13% for 53 coordination numbers. Between like materials the Tauc gap did no better than predicting no change. There were too few cases to judge dielectric constant κ. No formation energy or thermal conductivity was compared.", "properties": {"density": {"bar": "met", "least_change_taken_as_resolved": "10%"}, "Young's modulus": {"bar": "missed, with an error in a change of 20%, against a bar of 13% and 44% for predicting no change", "least_change_taken_as_resolved": "22%"}, "refractive index": {"bar": "missed, with an error in a change of 11%, against a bar of 3.5% and 22% for predicting no change", "least_change_taken_as_resolved": "13%"}, "mean bond length": {"bar": "missed, with an error in a change of 2.7% among films, against a bar of 2% and 22% for predicting no change", "least_change_taken_as_resolved": "4%"}, "mean coordination number": {"bar": "missed, with an error in a change of 13% (15% among films), against a bar of 10% and 69% for predicting no change", "least_change_taken_as_resolved": "17%"}}, "failed": {"Tauc gap, between like materials": "an error in a change of 29%, against a bar of 9% and 24% for predicting no change"}}, "atoms_in_the_cell": {"Sb": 58, "Se": 22, "Te": 20}, "density_g_per_cm3": 5.769, "youngs_modulus_gpa": 24.889, "mean_coordination": 2.66, "mean_bond_length_angstrom": 2.821, "formation_energy_ev_per_atom": -0.01, "bulk_modulus_gpa": 18.709, "shear_modulus_gpa": 9.735, "failures": [], "structure_from_the_learned_potential": {"cubic_cell_side_angstrom": 14.661, "positions_angstrom": {"Sb": [[4.697, 7.927, 5.53], [0.354, 6.272, 5.126], [10.372, 7.885, 13.335], [5.211, 9.719, 13.735], [4.628, 5.87, 9.654], [12.01, 0.277, 11.732], [13.743, 11.502, 9.368], [5.33, 11.691, 6.678], [3.524, 2.091, 4.489], [12.307, 3.734, 13.959], [9.546, 4.078, 4.335], [4.245, 13.731, 13.873], [1.668, 10.654, 12.332], [9.758, 13.534, 1.343], [2.619, 6.892, 1.654], [3.292, 10.746, 3.372], [12.491, 2.301, 1.753], [0.481, 0.175, 7.049], [12.253, 11.488, 13.523], [11.443, 13.391, 7.946], [7.329, 2.38, 1.034], [5.031, 13.464, 9.754], [5.803, 5.741, 13.372], [10.188, 2.333, 12.571], [8.742, 5.945, 2.243], [8.164, 14.605, 4.675], [9.802, 12.235, 4.539], [8.257, 6.524, 7.687], [12.982, 13.398, 5.542], [8.517, 0.479, 10.302], [4.674, 4.894, 1.288], [6.207, 2.566, 7.572], [13.12, 4.304, 9.773], [6.243, 5.496, 3.634], [2.954, 10.128, 6.148], [7.152, 9.469, 6.082], [9.396, 3.985, 8.654], [0.632, 1.209, 9.91], [3.182, 14.355, 6.08], [9.61, 1.466, 2.594], [12.398, 9.12, 11.715], [11.09, 9.259, 6.22], [9.424, 11.325, 7.266], [12.247, 14.229, 0.222], [12.513, 1.291, 9.125], [9.739, 0.898, 6.87], [1.298, 14.236, 1.968], [5.671, 12.375, 3.848], [8.473, 0.371, 13.907], [14.072, 10.584, 0.936], [1.672, 4.614, 12.318], [11.942, 9.196, 2.341], [13.6, 3.329, 5.736], [10.719, 7.693, 8.731], [6.817, 9.019, 9.435], [2.805, 2.741, 0.75], [14.216, 7.844, 8.619], [7.736, 10.416, 3.422]], "Se": [[6.944, 3.135, 4.54], [1.616, 6.894, 7.369], [12.292, 5.141, 7.417], [6.981, 6.66, 10.613], [5.114, 4.923, 7.227], [1.178, 12.698, 8.355], [14.473, 12.476, 12.077], [13.461, 13.214, 2.29], [7.18, 3.235, 9.92], [4.312, 8.305, 8.783], [1.68, 12.858, 4.129], [2.575, 5.606, 3.983], [9.271, 6.574, 5.254], [14.126, 6.502, 10.9], [1.094, 9.718, 9.654], [3.097, 13.342, 11.534], [7.006, 7.912, 14.298], [11.927, 1.311, 5.134], [7.553, 14.159, 8.112], [9.779, 9.495, 10.319], [6.309, 0.108, 11.624], [8.669, 4.429, 0.061]], "Te": [[4.45, 0.604, 2.277], [0.822, 2.117, 3.479], [0.083, 8.595, 13.569], [0.749, 4.956, 0.387], [12.494, 4.737, 3.459], [13.623, 10.482, 6.553], [9.839, 10.245, 0.27], [10.416, 5.225, 10.966], [3.879, 1.232, 8.657], [14.483, 2.179, 12.795], [10.045, 12.892, 11.321], [12.072, 6.859, 0.748], [3.871, 2.792, 12.736], [1.236, 3.731, 8.885], [0.091, 8.559, 3.493], [6.473, 10.894, 11.48], [5.197, 8.422, 2.713], [3.412, 7.106, 12.72], [2.396, 11.846, 0.329], [6.408, 12.112, 0.191]]}}, "structure_relaxed_by_dft": {"cubic_cell_side_angstrom": 14.839, "positions_angstrom": {"Sb": [[4.783, 8.039, 5.707], [0.343, 6.709, 4.857], [10.282, 8.132, 12.899], [5.358, 9.644, 14.095], [4.858, 5.865, 9.866], [12.051, 0.311, 11.954], [13.995, 11.563, 9.27], [5.587, 11.9, 6.67], [3.512, 2.111, 4.557], [12.44, 3.729, 14.099], [9.619, 3.991, 4.494], [4.125, 13.755, 14.16], [1.697, 10.814, 12.439], [9.99, 13.562, 1.361], [2.775, 6.963, 1.628], [3.428, 10.901, 3.404], [12.771, 2.364, 1.743], [0.609, 0.147, 7.261], [12.453, 11.731, 13.433], [11.608, 13.694, 8.033], [7.515, 2.191, 1.264], [5.028, 13.714, 9.923], [5.996, 5.709, 13.659], [10.202, 2.285, 12.894], [8.802, 5.873, 2.434], [8.271, 14.743, 4.788], [9.953, 12.42, 4.642], [8.457, 6.552, 7.84], [13.21, 13.913, 5.633], [8.504, 0.577, 10.465], [4.761, 4.835, 1.347], [6.391, 2.704, 7.896], [13.42, 4.43, 9.848], [6.229, 5.406, 3.777], [3.159, 10.348, 6.216], [7.358, 9.635, 6.135], [9.491, 4.103, 9.128], [0.581, 1.239, 10.085], [3.244, 14.534, 6.125], [9.84, 1.268, 2.745], [12.638, 9.289, 11.716], [11.143, 9.425, 6.334], [9.488, 11.508, 7.344], [12.537, 14.267, 0.313], [12.612, 1.359, 9.354], [9.781, 0.941, 7.043], [1.246, 14.349, 2.073], [5.886, 12.594, 3.825], [8.567, 0.219, 14.188], [13.963, 10.524, 0.81], [1.75, 4.702, 12.616], [11.453, 9.336, 1.8], [13.827, 3.703, 5.755], [10.874, 7.895, 8.861], [6.7, 9.203, 9.571], [2.818, 2.718, 0.767], [14.447, 7.941, 8.381], [7.916, 10.552, 3.455]], "Se": [[6.974, 3.095, 4.72], [1.637, 6.92, 7.127], [12.354, 5.135, 7.53], [7.171, 6.892, 10.694], [5.135, 4.942, 7.42], [1.308, 12.757, 8.386], [14.653, 12.622, 12.087], [13.658, 13.132, 2.369], [7.186, 3.473, 10.326], [4.245, 8.277, 8.987], [1.768, 13.027, 4.267], [2.458, 5.567, 3.882], [9.631, 6.47, 5.455], [14.482, 6.679, 10.682], [1.033, 9.743, 9.627], [3.097, 13.472, 11.732], [7.209, 7.852, 14.638], [12.152, 1.589, 5.437], [7.587, 14.429, 8.239], [9.689, 9.637, 10.375], [6.389, 0.001, 11.846], [8.653, 4.363, 0.263]], "Te": [[4.392, 0.621, 2.291], [0.838, 2.025, 3.535], [14.803, 8.669, 13.555], [0.815, 5.087, 0.454], [12.515, 4.733, 3.363], [13.705, 10.651, 6.453], [9.762, 10.551, 14.699], [10.716, 5.381, 11.343], [3.998, 1.349, 8.811], [14.688, 2.19, 13.088], [10.13, 13.183, 11.272], [11.779, 6.918, 0.366], [3.89, 2.823, 12.918], [1.214, 3.69, 8.885], [0.735, 9.032, 3.3], [6.372, 10.924, 11.775], [5.267, 8.524, 2.934], [3.582, 7.185, 13.026], [2.29, 11.743, 0.259], [6.372, 12.294, 0.275]]}}, "run_times": ["melt and quench on a learned NEP in LAMMPS, and an anneal on PET-MAD-S 1.6, 6 runs (100 atoms): 887 to 1,460 s each on 4 vCPUs (AMD EPYC).", "r²SCAN+rVV10 relaxation in VASP, 6 runs (100 atoms): 766 to 1,799 s each on 16 vCPUs (AMD EPYC, Intel Xeon).", "r²SCAN response to a field in VASP, with no result, 3 runs: 121 to 11,056 s each on 16 vCPUs (AMD EPYC).", "r²SCAN+rVV10 elastic constants in VASP, 6 runs (100 atoms): 1,102 to 1,666 s each on 16 vCPUs (AMD EPYC, Intel Xeon).", "HSE06 levels in VASP, 4 runs (100 atoms): 157 to 254 s each on 16 vCPUs (AMD EPYC, Intel Xeon).", "r²SCAN optical spectrum in VASP, 4 runs (100 atoms): 537 to 989 s each on 16 vCPUs (AMD EPYC, Intel Xeon).", "r²SCAN response to a field in VASP (100 atoms): 5,670 s on 16 vCPUs (AMD EPYC)."]}